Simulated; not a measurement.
{"material": "IrSn₂ on ZnO(0001)", "family": "contacts to zinc oxide and gallium oxide", "design": {"semiconductor": "ZnO", "face": "(0001)", "contact": "IrSn2"}, "name": "IrSn₂ on ZnO(0001)", "semiconductor": "ZnO", "semiconductor_face": "(0001)", "contact": "IrSn2", "contact_structure": "relaxed from COD 9009019", "contact_space_group": "Fm-3m", "spin": "none, so any magnetic order is left out", "terminating_element": null, "segregated_element": null, "method": "Periodic cells of alternating semiconductor and contact, each with two interfaces and its own orientation of the contact, which takes the strain. The learned potential PET-MAD chose each cell's endings and arrangement. Our DFT code then relaxed all but the semiconductor's middle in r²SCAN (PAW, 480 eV). A barrier joins r²SCAN's Fermi level to the bulk's HSE06 band edges through the electrostatic potential in that middle, with spin–orbit coupling in the valence edge. It is the named face's, and the interface energy is the mean of that face's and the opposite one's. The interface energy is against the bulk semiconductor and the strained contact, whose strain energy is the learned potential's, at the chemical potentials given, which are in the middle of any range that is left free, and against the pure element for any added atoms. That with no reservoir has each cell at the potentials that favour it least, of those that the two crystals allow. A relaxation has settled once its forces are under 0.12 eV/Å and the next step promises under 0.03 eV, or once they are under 0.35 eV/Å and two steps have gained under 0.03 eV.", "check_against_measurements": {"summary": "This method failed its comparison with measurements on such contacts. Against published electron barriers of 28 contacts on ZnO and β-Ga₂O₃, it was 0.57 eV off (root mean square), and 0.28 eV too low on average. The difference between two contacts was 0.75 eV off, which is worse than the 0.25 eV of predicting none, as it makes barriers vary with the metal far more than measured ones do. Compounds and interface energies are unchecked. That comparison came before the search was made to favour stoichiometric faces, and a rerun of most of its cases was still worse than predicting none. The calculated gaps of ZnO and β-Ga₂O₃ are only 2.50 and 4.19 eV, against a measured 3.35 (as quoted in Allen's thesis, University of Canterbury, 2008) and 4.88 (as quoted by Mock et al., Physical Review B 96, 245205, 2017), so hole barriers are probably too low. So these values are this method's, and aren't known to be a real contact's.", "properties": {}}, "notes": ["with one cell, the barrier is that of the arrangement found, and another search could give a different one", "on this polar face the barrier is rough, as the potential's slope in the semiconductor's middle is followed in a straight line to the face", "every interface is clean and at 0 K; the search lets the outer 3 to 4 Å of each crystal mix, which for a reactive metal can take up most or all of the contact, as that may be only 11 Å thick", "the search is short and can miss the lowest arrangement, and the barriers have no image lowering or band bending", "the k-mesh is shifted to leave out the zone's centre, so states at a band's very edge aren't sampled; a negative barrier means that the Fermi level lies in the band, and its size is rough", "VASP supplied the band edges' small steps from the k-mesh to the true extrema, and the spin–orbit shift", "in choosing the cells, any more or less O than a stoichiometric face has was priced at whichever end of the semiconductor's range of chemical potentials favours it least", "the search could add or remove outer atoms, so the element that meets the contact needn't be the one that usually ends this face"], "caution": "Some of these results are doubtful; see the notes after them.", "electron_barrier_eV": -0.59, "hole_barrier_eV": 3.09, "hse06_band_gap_eV": 2.5, "interface_energy_J_per_m2": 1.27, "interface_energy_with_no_reservoir_J_per_m2": 1.27, "values_are": "means over the cells", "cells_without_a_result": 0, "barrier_standard_error_eV": 0.27, "barrier_standard_error_is": "from the 0.27 eV by which such a contact's cells usually scatter", "chemical_potentials_against_the_elements_eV": {"Zn": -1.64, "O": -1.64, "Ir": -0.57, "Sn": -0.29}, "cells": [{"contact_face": "(111)", "contact_strains_percent": [-4.8, -4.8], "area_angstrom2": 63.6, "formula": "Ir16O63Sn32Zn63", "electron_barrier_eV": -0.59, "hole_barrier_eV": 3.09, "interface_energy_J_per_m2": 1.27, "rough_electron_barrier_at_the_opposite_face_eV": 0.79, "k_mesh": [4, 4, 1], "largest_force_eV_per_angstrom": 0.043, "relaxation_settled": true, "thickest_mixed_layer_angstrom": 0.0, "contact_atoms": 48, "contact_atoms_over_3.6_angstrom_from_the_semiconductors": 35, "structure_from_the_learned_potential": {"lattice_angstrom": [[-1.619, 8.415, 0.0], [-6.478, -5.61, 0.0], [-1.223, 2.489, 39.652]], "species": ["Sn", "Sn", "Sn", "Sn", "Ir", "Ir", "Ir", "Ir", "Sn", "Sn", "Sn", "Sn", "O", "O", "O", "O", "O", "O", "O", "Zn", "Zn", "Zn", "Zn", "Zn", "Zn", "Zn", "O", "O", "O", "O", "O", "O", "O", "Zn", "Zn", "Zn", "Zn", "Zn", "Zn", "Zn", "O", "O", "O", "O", "O", "O", "O", "Zn", "Zn", "Zn", "Zn", "Zn", "Zn", "Zn", "O", "O", "O", "O", "O", "O", "O", "Zn", "Zn", "Zn", "Zn", "Zn", "Zn", "Zn", "O", "O", "O", "O", "O", "O", "O", "Zn", "Zn", "Zn", "Zn", "Zn", "Zn", "Zn", "O", "O", "O", "O", "O", "O", "O", "Zn", "Zn", "Zn", "Zn", "Zn", "Zn", "Zn", "O", "O", "O", "O", "O", "O", "O", "Zn", "Zn", "Zn", "Zn", "Zn", "Zn", "Zn", "Zn", "Zn", "Zn", "O", "O", "O", "O", "Zn", "Zn", "Zn", "O", "O", "O", "Zn", "O", "O", "O", "Zn", "Zn", "Zn", "Zn", "O", "O", "O", "O", "Zn", "Zn", "Zn", "Sn", "Sn", "Sn", "Sn", "Ir", "Ir", "Ir", "Ir", "Sn", "Sn", "Sn", "Sn", "Sn", "Sn", "Sn", "Sn", "Ir", "Ir", "Ir", "Ir", "Sn", "Sn", "Sn", "Sn", "Sn", "Sn", "Sn", "Sn", "Ir", "Ir", "Ir", "Ir", "Sn", "Sn", "Sn", "Sn"], "cartesian_positions_angstrom": [[-5.306, -3.44, -14.981], [-2.781, 3.601, -14.996], [-2.025, -0.644, -14.979], [-6.066, 0.81, -14.956], [-4.471, 5.429, -14.029], [-0.349, 4.104, -13.946], [-3.61, 1.257, -14.037], [-7.718, 2.65, -13.915], [-2.098, 5.894, -12.775], [-5.22, 3.085, -12.893], [-4.401, -1.345, -12.567], [-1.285, 1.858, -12.792], [-4.777, -2.629, -10.771], [-1.619, 2.63, -10.778], [-3.04, 5.646, -10.795], [-4.913, 2.877, -10.775], [-6.502, -0.002, -10.623], [-3.377, -0.165, -10.833], [-6.51, -5.532, -10.675], [-4.76, 4.799, -10.203], [-1.536, 4.521, -10.099], [-3.335, 1.752, -10.24], [-6.314, -3.712, -10.107], [-1.634, -0.86, -10.161], [-6.585, 1.859, -10.143], [-4.972, -0.842, -9.837], [-4.838, 4.691, -8.225], [-1.63, 4.633, -8.134], [-3.252, 1.846, -8.248], [-6.444, -3.709, -8.14], [-1.636, -0.926, -8.169], [-6.476, 1.875, -8.14], [-4.864, -0.928, -7.94], [-0.004, 0.009, -7.543], [-3.208, 0.026, -7.466], [-3.232, 5.619, -7.532], [-4.848, 2.813, -7.567], [-6.538, 0.028, -7.462], [-1.637, 2.761, -7.529], [-4.818, -2.84, -7.458], [-4.851, -2.817, -5.501], [-6.492, 0.009, -5.499], [-3.229, 0.009, -5.509], [-4.851, 2.812, -5.581], [-0.003, 0.004, -5.558], [-1.628, 2.796, -5.555], [-3.239, 5.611, -5.557], [-6.488, -3.745, -4.904], [-1.63, 4.663, -4.905], [-4.862, -0.932, -4.908], [-6.474, 1.89, -4.91], [-1.608, -0.94, -4.903], [-3.249, 1.88, -4.898], [-4.844, 4.666, -4.9], [-6.478, -3.74, -2.929], [-1.619, 4.675, -2.929], [-4.858, -0.935, -2.929], [-6.478, 1.87, -2.929], [-1.619, -0.935, -2.929], [-3.239, 1.87, -2.929], [-4.858, 4.675, -2.929], [-4.858, -2.805, -2.296], [-6.478, 0.0, -2.296], [-3.239, 0.0, -2.296], [-4.858, 2.805, -2.296], [0.0, 0.0, -2.296], [-1.619, 2.805, -2.296], [-3.239, 5.61, -2.296], [-4.858, -2.805, -0.316], [-6.478, 0.0, -0.316], [-3.239, 0.0, -0.316], [-4.858, 2.805, -0.316], [0.0, 0.0, -0.316], [-1.619, 2.805, -0.316], [-3.239, 5.61, -0.316], [-6.478, -3.74, 0.316], [-1.619, 4.675, 0.316], [-4.858, -0.935, 0.316], [-6.478, 1.87, 0.316], [-1.619, -0.935, 0.316], [-3.239, 1.87, 0.316], [-4.858, 4.675, 0.316], [-6.478, -3.74, 2.296], [-1.619, 4.675, 2.296], [-4.858, -0.935, 2.296], [-6.478, 1.87, 2.296], [-1.619, -0.935, 2.296], [-3.239, 1.87, 2.296], [-4.858, 4.675, 2.296], [-4.858, -2.805, 2.929], [-6.478, 0.0, 2.929], [-3.239, 0.0, 2.929], [-4.858, 2.805, 2.929], [0.0, 0.0, 2.929], [-1.619, 2.805, 2.929], [-3.239, 5.61, 2.929], [-4.859, -2.805, 4.898], [-6.475, -0.001, 4.92], [-3.241, -0.005, 4.93], [-4.862, 2.809, 4.929], [-0.002, 0.003, 4.92], [-1.615, 2.806, 4.929], [-3.241, 5.608, 4.92], [-6.46, -3.738, 5.518], [-1.62, 4.682, 5.52], [-4.866, -0.954, 5.519], [-6.485, 1.865, 5.52], [-1.614, -0.94, 5.52], [-3.24, 1.869, 5.508], [-4.872, 4.688, 5.518], [-3.268, 5.586, 8.107], [-8.103, 2.839, 8.106], [-6.446, -0.016, 8.108], [-4.874, -0.989, 7.511], [-4.897, 4.712, 7.51], [-6.426, -3.728, 7.51], [-3.239, 1.869, 7.529], [-1.574, 2.802, 8.029], [-3.266, -0.04, 8.028], [-4.881, 2.844, 8.028], [-1.605, -0.947, 7.528], [-1.619, 4.693, 7.528], [-6.496, 1.86, 7.528], [-4.859, -2.807, 8.296], [-3.24, -0.042, 10.031], [-1.587, 2.828, 10.032], [-4.898, 2.822, 10.03], [-3.24, 1.869, 10.361], [-1.615, -0.959, 10.551], [-1.608, 4.693, 10.56], [-6.505, 1.872, 10.556], [-4.862, -2.806, 10.293], [-6.4, -0.007, 10.128], [-8.136, 2.878, 10.128], [-3.287, 5.543, 10.128], [-6.562, -3.606, 11.025], [-4.941, 4.534, 11.024], [-4.706, -0.934, 11.023], [-6.581, -0.914, 13.026], [-7.273, 3.166, 13.023], [-3.982, 6.14, 13.028], [-3.245, 1.862, 12.988], [-4.112, -0.476, 13.865], [-0.785, 2.28, 13.865], [-4.838, 3.782, 13.862], [-1.625, 6.537, 14.128], [-4.864, -2.813, 14.99], [-5.627, 1.426, 15.042], [-1.677, 0.016, 15.044], [-2.432, 4.142, 15.041], [-1.625, 6.537, 16.85], [-4.864, 3.746, 16.809], [-0.804, 2.322, 16.81], [-4.068, -0.478, 16.81], [-2.434, 4.186, 17.854], [-5.667, 1.404, 17.859], [-1.637, -0.004, 17.856], [-4.862, -2.809, 17.837], [-7.296, 3.273, 18.944], [-4.055, 6.064, 18.944], [-6.481, -0.944, 18.943], [-3.246, 1.859, 18.955], [-2.435, 4.197, 20.731], [-5.683, 1.398, 20.734], [-1.624, -0.018, 20.733], [-4.856, -2.805, 20.737], [-3.243, 1.853, 21.8], [-6.494, -0.949, 21.815], [-4.042, 6.059, 21.84], [-7.299, 3.285, 21.818], [-1.601, 6.559, 22.869], [-4.862, 3.716, 22.859], [-0.831, 2.326, 22.892], [-4.066, -0.481, 22.856]]}, "structure_relaxed_in_r2scan": {"lattice_angstrom": [[-1.619, 8.415, 0.0], [-6.478, -5.61, 0.0], [-1.233, 2.435, 39.792]], "species": ["Sn", "Sn", "Sn", "Sn", "Ir", "Ir", "Ir", "Ir", "Sn", "Sn", "Sn", "Sn", "O", "O", "O", "O", "O", "O", "O", "Zn", "Zn", "Zn", "Zn", "Zn", "Zn", "Zn", "O", "O", "O", "O", "O", "O", "O", "Zn", "Zn", "Zn", "Zn", "Zn", "Zn", "Zn", "O", "O", "O", "O", "O", "O", "O", "Zn", "Zn", "Zn", "Zn", "Zn", "Zn", "Zn", "O", "O", "O", "O", "O", "O", "O", "Zn", "Zn", "Zn", "Zn", "Zn", "Zn", "Zn", "O", "O", "O", "O", "O", "O", "O", "Zn", "Zn", "Zn", "Zn", "Zn", "Zn", "Zn", "O", "O", "O", "O", "O", "O", "O", "Zn", "Zn", "Zn", "Zn", "Zn", "Zn", "Zn", "O", "O", "O", "O", "O", "O", "O", "Zn", "Zn", "Zn", "Zn", "Zn", "Zn", "Zn", "Zn", "Zn", "Zn", "O", "O", "O", "O", "Zn", "Zn", "Zn", "O", "O", "O", "Zn", "O", "O", "O", "Zn", "Zn", "Zn", "Zn", "O", "O", "O", "O", "Zn", "Zn", "Zn", "Sn", "Sn", "Sn", "Sn", "Ir", "Ir", "Ir", "Ir", "Sn", "Sn", "Sn", "Sn", "Sn", "Sn", "Sn", "Sn", "Ir", "Ir", "Ir", "Ir", "Sn", "Sn", "Sn", "Sn", "Sn", "Sn", "Sn", "Sn", "Ir", "Ir", "Ir", "Ir", "Sn", "Sn", "Sn", "Sn"], "cartesian_positions_angstrom": [[-5.304, -3.396, -15.086], [-2.772, 3.696, -15.078], [-2.046, -0.583, -15.011], [-6.037, 0.858, -15.011], [-4.48, 5.495, -14.079], [-0.337, 4.158, -14.004], [-3.582, 1.397, -14.144], [-7.711, 2.699, -14.025], [-2.127, 5.919, -12.782], [-5.237, 3.143, -12.897], [-4.462, -1.479, -12.482], [-1.274, 1.935, -12.822], [-4.784, -2.663, -10.694], [-1.619, 2.627, -10.785], [-3.027, 5.624, -10.79], [-4.909, 2.872, -10.798], [-6.47, -0.02, -10.544], [-3.394, -0.196, -10.861], [-6.516, -5.562, -10.54], [-4.736, 4.772, -10.188], [-1.522, 4.516, -10.093], [-3.334, 1.735, -10.282], [-6.346, -3.731, -10.074], [-1.655, -0.887, -10.154], [-6.57, 1.845, -10.129], [-4.938, -0.846, -9.778], [-4.834, 4.677, -8.206], [-1.635, 4.623, -8.114], [-3.255, 1.832, -8.265], [-6.45, -3.707, -8.099], [-1.654, -0.942, -8.145], [-6.468, 1.867, -8.103], [-4.858, -0.939, -7.885], [-0.01, -0.003, -7.57], [-3.204, 0.032, -7.453], [-3.231, 5.61, -7.526], [-4.839, 2.8, -7.568], [-6.542, 0.018, -7.463], [-1.651, 2.752, -7.53], [-4.813, -2.856, -7.448], [-4.849, -2.825, -5.481], [-6.494, 0.005, -5.485], [-3.226, 0.008, -5.488], [-4.848, 2.806, -5.57], [-0.004, -0.002, -5.559], [-1.63, 2.79, -5.545], [-3.239, 5.605, -5.541], [-6.489, -3.754, -4.916], [-1.629, 4.658, -4.911], [-4.862, -0.937, -4.919], [-6.477, 1.889, -4.924], [-1.603, -0.943, -4.911], [-3.248, 1.878, -4.9], [-4.841, 4.66, -4.904], [-6.478, -3.74, -2.929], [-1.619, 4.675, -2.929], [-4.858, -0.935, -2.929], [-6.478, 1.87, -2.929], [-1.619, -0.935, -2.929], [-3.239, 1.87, -2.929], [-4.858, 4.675, -2.929], [-4.858, -2.805, -2.296], [-6.478, 0.0, -2.296], [-3.239, 0.0, -2.296], [-4.858, 2.805, -2.296], [0.0, 0.0, -2.296], [-1.619, 2.805, -2.296], [-3.239, 5.61, -2.296], [-4.858, -2.805, -0.316], [-6.478, 0.0, -0.316], [-3.239, 0.0, -0.316], [-4.858, 2.805, -0.316], [0.0, 0.0, -0.316], [-1.619, 2.805, -0.316], [-3.239, 5.61, -0.316], [-6.478, -3.74, 0.316], [-1.619, 4.675, 0.316], [-4.858, -0.935, 0.316], [-6.478, 1.87, 0.316], [-1.619, -0.935, 0.316], [-3.239, 1.87, 0.316], [-4.858, 4.675, 0.316], [-6.478, -3.74, 2.296], [-1.619, 4.675, 2.296], [-4.858, -0.935, 2.296], [-6.478, 1.87, 2.296], [-1.619, -0.935, 2.296], [-3.239, 1.87, 2.296], [-4.858, 4.675, 2.296], [-4.858, -2.805, 2.929], [-6.478, 0.0, 2.929], [-3.239, 0.0, 2.929], [-4.858, 2.805, 2.929], [0.0, 0.0, 2.929], [-1.619, 2.805, 2.929], [-3.239, 5.61, 2.929], [-4.855, -2.802, 4.89], [-6.471, 0.003, 4.914], [-3.238, -0.003, 4.926], [-4.858, 2.814, 4.926], [0.0, 0.005, 4.915], [-1.611, 2.808, 4.925], [-3.238, 5.611, 4.914], [-6.452, -3.733, 5.523], [-1.616, 4.687, 5.521], [-4.863, -0.954, 5.525], [-6.482, 1.87, 5.521], [-1.611, -0.938, 5.526], [-3.236, 1.873, 5.514], [-4.869, 4.696, 5.527], [-3.258, 5.583, 8.129], [-8.099, 2.85, 8.115], [-6.436, -0.004, 8.121], [-4.871, -0.989, 7.505], [-4.893, 4.727, 7.508], [-6.409, -3.718, 7.504], [-3.232, 1.875, 7.524], [-1.559, 2.812, 8.032], [-3.263, -0.039, 8.034], [-4.876, 2.857, 8.034], [-1.598, -0.946, 7.524], [-1.609, 4.704, 7.516], [-6.491, 1.87, 7.516], [-4.852, -2.798, 8.336], [-3.225, -0.038, 10.024], [-1.572, 2.845, 10.015], [-4.887, 2.838, 10.021], [-3.224, 1.881, 10.347], [-1.604, -0.975, 10.53], [-1.561, 4.707, 10.591], [-6.507, 1.908, 10.562], [-4.846, -2.79, 10.322], [-6.37, 0.029, 10.124], [-8.146, 2.893, 10.122], [-3.258, 5.532, 10.142], [-6.571, -3.585, 11.056], [-4.918, 4.524, 11.066], [-4.684, -0.899, 11.059], [-6.604, -0.908, 13.047], [-7.249, 3.173, 13.046], [-3.994, 6.17, 13.077], [-3.25, 1.87, 12.986], [-4.132, -0.452, 13.833], [-0.787, 2.278, 13.8], [-4.825, 3.799, 13.805], [-1.627, 6.564, 14.119], [-4.874, -2.806, 14.989], [-5.62, 1.451, 15.048], [-1.682, 0.05, 15.049], [-2.432, 4.142, 15.036], [-1.641, 6.521, 16.846], [-4.875, 3.728, 16.839], [-0.82, 2.298, 16.85], [-4.081, -0.489, 16.832], [-2.442, 4.184, 17.85], [-5.688, 1.391, 17.857], [-1.65, -0.023, 17.859], [-4.868, -2.816, 17.812], [-7.299, 3.276, 18.976], [-4.069, 6.058, 18.978], [-6.483, -0.952, 18.977], [-3.259, 1.859, 18.983], [-2.445, 4.174, 20.781], [-5.713, 1.363, 20.766], [-1.639, -0.058, 20.762], [-4.871, -2.826, 20.801], [-3.264, 1.816, 21.76], [-6.511, -0.983, 21.832], [-4.05, 6.033, 21.871], [-7.319, 3.252, 21.817], [-1.604, 6.548, 22.943], [-4.868, 3.692, 22.913], [-0.863, 2.284, 22.965], [-4.074, -0.472, 22.935]]}}], "notes_on_the_results": {"notes": ["at electron barriers under 0.37 eV the Fermi level is inside r²SCAN's own conduction band, whose electrons may hold the barrier up"]}, "run_times": ["structure search with the learned potential PET-MAD (174 atoms): 855 s on 16 vCPUs (AMD EPYC).", "r²SCAN relaxation in our DFT code (174 atoms): 233 s on 16 vCPUs (AMD EPYC).", "r²SCAN single point in our DFT code (174 atoms): 1,100 s on 16 vCPUs (AMD EPYC)."]}